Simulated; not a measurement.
{"property": "core-level binding energies and their shifts (XPS)", "surface": "bare GaN(10-10)", "species": "B2H6 (diborane), after a reaction on the surface. 1 of its B is bonded to 1 N of the surface; 1 of its H is bonded to 1 Ga of the surface. It has rearranged. Within the adsorbate 1 B–H bond opened.", "structure_from": "r²SCAN+rVV10 in our DFT code relaxed it, after a search with a learned potential. That search was for the whole adsorbate and met this product on the way, so other products may lie lower, and the barrier to it wasn't calculated. In that functional it lies at -2.11 eV from the clean slab and the free adsorbate.", "series": ["Core levels of the products of the adsorption of B2H6 on the bare nonpolar faces of hexagonal semiconductors, changing the compound"], "slab": "The slab was cut from the bulk crystal, with 4 bilayers and a bare, relaxed back. The lowest 2 are held. Here its cell has 48 Ga, 48 N, 2 B and 6 H in all, on 0.99 nm², which makes 1.01 of the added species per nm².", "definition": "A binding energy is the energy that takes one electron out of that atom's core shell, with the other electrons relaxed and the nuclei held, as in the main line of an X-ray photoelectron spectrum (XPS). It counts from the clean face's vacuum level, with the substrate's own lines held where they are on the clean face, as spectra are aligned in practice. A measured spectrum counts from the sample's Fermi level, and so lies several eV lower, so it's the distances between the lines here, the substrate's included, that compare with one. A shift is this line less the other, so that a positive one is a higher binding energy. Its initial-state part is the change in the depth of the shell's Kohn–Sham level without a hole, and its final-state part is the rest, which is negative where the hole is better screened. Satellites, multiplets and vibrations are left out.", "method": "Plane-wave PAW DFT in VASP 6.6.1, in r²SCAN, HSE06 and PBEsol, all on that one structure, with a cutoff of 450 eV, real-space projectors, Gaussian smearing of 0.05 eV, the Γ point, and the Coulomb kernel cut off across the vacuum. The PAW files are Ga_d, N_GW, B and H. Each energy is the difference of two self-consistent total energies, with and without the hole (ΔSCF). The hole is spherical and has no spin, and the rest of the core is frozen. The runs have no spin. The electron leaves the slab. Our own classical correction turns the thin slab, with a hole in every cell, into a thick solid with one hole. It treats the hole as a charge in a layered dielectric (after Komsa and Pasquarello, Phys. Rev. Lett. 110, 095505, 2013), whose permittivity is the slab's own answer to a field in r²SCAN. With a hole the bands' fillings are held, with few or no empty bands, so VASP's warnings of too few bands and of their order are expected. The energy is minimised until a step gains under 3 meV, or for at most 16 steps (twice, if those still gain over 30), in PBEsol from the ground state's orbitals, and then in each other functional from the last one's. That aims at the state which grows out of the ground state, though where the hole pulls an empty level down, electrons can drift into it. Charges are Bader's, from critic2, and count the hole's own. They're only a rough guide to a shift, since a hole makes its atom's basin swell, and the border between two atoms of one element moves easily. So a species' gain of Bader electrons overstates what the hole draws from the slab, most of all where its atom is bonded to the surface. A bond here is a distance within about 0.4 Å of the sum of two covalent radii.", "scale": "The calculation gives only differences, so each functional is made to match one measured line of each element, which no shift depends on: B 1s at 199.98 eV in BCl3 gas (as given by Beach, 1985); N 1s at 405.52 eV in NH3 gas (as given by Jana and Herbert, 2023); Ga 2p3/2 at 1116.4 eV from the Fermi level in gallium (as given by the X-Ray Data Booklet), with HSE06 made to match r²SCAN on GaMe3 gas instead. ", "known_errors": "Our lab check was on OH, water and small molecules on oxides, half of them on TiO₂. r²SCAN missed 14 measured shifts between two lines of one element in one sample by 0.30 eV on average, or 11% of their mean size (HSE06 by 0.31 eV and PBEsol by 0.29 eV), and by 1.1 at most, and had the right sign in 14 of the 14 of 0.2 eV or more. It missed 4 distances between lines of unlike elements by 0.34 eV on average, or 0.16% (HSE06 by 0.26 eV and PBEsol by 0.53 eV), and by 0.5 at most. That met our own marks. It had no case like this one, with such a species on this sort of substrate, so these values' errors may be larger. The scale of Ga is set in a metallic crystal, and carries over to other materials less well. On such scales r²SCAN's binding energies of gases were off from measurements by -0.1 to +0.1 eV for Sn, -1.2 to -0.3 eV for Ti, -1.1 to -0.3 eV for Cr, +0.3 to +0.4 eV for Fe and +0.2 to +0.9 eV for Co (at most 0.3%), and no other element was tested. A distance between such a line and another element's has that error too, and shifts between like compounds should be surer. On the molecules by which we chose the PAW files, r²SCAN's shifts differed on average from those of all-electron PySCF, whose whole core relaxes, by 0.10 eV for B (3%; 5 molecules; 0.12 eV in the final-state part alone), 0.04 eV for N (1%; 8 molecules; 0.02 eV in the final-state part alone) and 0.04 eV for Ga (2%; 4 molecules; 0.29 eV in the final-state part alone). In tests on a few insulators and semiconductors, a line moved by 0.03 eV on average and 0.16 at most with the holes twice as far apart, at the same coverage (21 holes, in PBEsol); by 0.03 eV on average and 0.10 at most with a thicker slab (9 holes, in PBEsol); by 0.01 eV on average and 0.08 at most with a finer k-mesh (15 holes, in PBEsol); by 0.03 eV on average and 0.13 at most with a cutoff of 600 eV and exact projectors (9 holes, in r²SCAN). Between our thin slabs of one compound, the distance of the substrate's own lines from each other varies by up to about 0.4 eV (0.7 in SrTiO₃). No shift of a surface species from a free molecule was checked against measurements, and such a one also has the error of the face's vacuum level. The lines are for this coverage, and include the field of the species in the other cells. In three PBEsol tests outside metals, a quarter of the coverage moved a line by 0.14 to 0.37 eV, or 14 to 27% of the species' change to the vacuum level. A line also depends on its structure: bonds 0.02 Å shorter moved one molecule's Hf 4f by 0.22 eV.", "substrate": {"about": "Its own lines are of a hole on one atom near the clean slab's middle, which is only 5 Å under its outermost atoms, moved by their initial-state shifts to the mean of that element's atoms there.", "binding_energy_eV": {"Ga 2p3/2": {"r²SCAN": 1121.56, "HSE06": 1121.52, "PBEsol": 1121.49}, "N 1s": {"r²SCAN": 401.79, "HSE06": 401.79, "PBEsol": 402.08}}, "electronic_permittivity_in_the_slab's_middle_in_r²SCAN": 5.8, "change_of_the_vacuum_level_from_the_clean_face's_in_r²SCAN_eV": 0.4}, "lines": [{"line": "B 1s", "atom": "B1", "which_is": "B in B2H6, bonded to 3 H, and to N of the surface", "atoms_like_it_with_itself": 1, "bond_lengths_ang": {"H": [1.2, 1.22, 1.43], "surface N": [1.52]}, "height_over_the_clean_face's_outermost_heavy_atom_ang": 1.5, "binding_energy_eV": {"r²SCAN": 194.56, "HSE06": 194.42, "PBEsol": 194.74}, "shifts": [{"from": "free B2H6's B bonded to 4 H and B", "eV": {"r²SCAN": -2.24, "HSE06": -2.22, "PBEsol": -2.27}, "initial-state_part_in_r²SCAN_eV": -0.13, "final-state_part_in_r²SCAN_eV": -2.11}], "in_r²SCAN": {"bader_charge_without_and_with_the_hole_e": [1.91, 0.35], "species'_gain_of_bader_electrons_with_the_hole": 0.68, "correction_for_the_hole's_images_already_included_eV": 3.38}}, {"line": "B 1s", "atom": "B2", "which_is": "B in B2H6, bonded to 4 H", "atoms_like_it_with_itself": 1, "bond_lengths_ang": {"H": [1.19, 1.22, 1.27, 1.28]}, "height_over_the_clean_face's_outermost_heavy_atom_ang": 2.3, "binding_energy_eV": {"r²SCAN": 193.99, "HSE06": 193.86, "PBEsol": 194.19}, "shifts": [{"from": "free B2H6's B bonded to 4 H and B", "eV": {"r²SCAN": -2.81, "HSE06": -2.78, "PBEsol": -2.82}, "initial-state_part_in_r²SCAN_eV": -0.29, "final-state_part_in_r²SCAN_eV": -2.52}], "in_r²SCAN": {"bader_charge_without_and_with_the_hole_e": [1.76, -0.01], "species'_gain_of_bader_electrons_with_the_hole": 0.28, "correction_for_the_hole's_images_already_included_eV": 3.43}}, {"line": "N 1s", "atom": "N3", "which_is": "surface N bonded to 3 Ga, and to B of the species", "atoms_like_it_with_itself": 1, "bond_lengths_ang": {"Ga": [1.91, 1.94, 1.94], "species B": [1.52]}, "height_over_the_clean_face's_outermost_heavy_atom_ang": 0.0, "binding_energy_eV": {"r²SCAN": 402.08, "HSE06": 402.09, "PBEsol": 402.34}, "shifts": [{"from": "the substrate's own line", "eV": {"r²SCAN": 0.29, "HSE06": 0.3, "PBEsol": 0.26}, "initial-state_part_in_r²SCAN_eV": -0.19, "final-state_part_in_r²SCAN_eV": 0.48}], "in_r²SCAN": {"bader_charge_without_and_with_the_hole_e": [-1.79, -1.46], "correction_for_the_hole's_images_already_included_eV": 3.15}}, {"line": "Ga 2p3/2", "atom": "Ga4", "which_is": "surface Ga bonded to H and 3 N", "atoms_like_it_with_itself": 1, "bond_lengths_ang": {"H": [1.76], "N": [1.9, 1.91, 1.91]}, "height_over_the_clean_face's_outermost_heavy_atom_ang": -0.1, "binding_energy_eV": {"r²SCAN": 1122.47, "HSE06": 1122.47, "PBEsol": 1122.35}, "shifts": [{"from": "the substrate's own line", "eV": {"r²SCAN": 0.91, "HSE06": 0.96, "PBEsol": 0.86}, "initial-state_part_in_r²SCAN_eV": 0.78, "final-state_part_in_r²SCAN_eV": 0.13}], "in_r²SCAN": {"bader_charge_without_and_with_the_hole_e": [1.59, 1.89], "correction_for_the_hole's_images_already_included_eV": 3.14}}], "agreement_of_the_functionals": {"shifts_whose_sign_they_agree_on": 4, "shifts_whose_sign_they_disagree_on": 0, "their_mean_span": "0.06 eV, or 4% of the shifts' mean size"}, "clean_face's_top_atoms'_binding_energies_in_r²SCAN_eV": ["N bonded to 3 Ga, 0.0 Å deep: 400.98", "Ga bonded to 3 N, 0.3 Å deep: 1122.21", "Ga bonded to 4 N, 0.8 Å deep: 1121.22", "N bonded to 4 Ga, 0.9 Å deep: 402.21"], "structure": {"about": "In Å, with z along the outward normal. The atoms with lines are numbered, and the rest of the species and the slab's nearest atoms follow.", "cell_ang": [[10.845, 0.0, 0.0], [-4.937, 9.095, 0.0], [0.0, 0.0, 23.0]], "atoms": ["B1 0.00 0.00 0.00", "B2 0.12 -2.26 0.81", "N3 0.17 -0.32 -1.47", "Ga4 1.08 -2.01 -1.54", "H -0.99 0.66 0.28", "H 0.45 -2.39 1.95", "H 0.98 0.28 0.62", "H 1.23 -2.30 0.19", "H -0.51 -1.16 0.65", "H -0.66 -3.10 0.38", "N 0.03 -3.35 -2.38", "N 2.81 -1.85 -2.33", "Ga -1.55 -0.54 -2.33", "Ga 1.31 1.01 -2.31", "Ga -1.72 -3.40 -1.64", "Ga -1.44 2.65 -1.68", "N -2.61 -1.82 -1.48", "N 2.97 1.19 -1.47", "N -2.43 1.18 -2.36", "Ga -0.28 -2.78 -4.23", "Ga 2.49 -1.27 -4.22", "N 1.56 0.44 -4.19", "N 0.35 2.69 -2.33", "N -1.21 -1.07 -4.20", "Ga -3.99 4.02 -2.26", "Ga -1.18 5.53 -2.26", "Ga 3.83 -0.38 -1.71", "N -2.29 4.23 -1.46"]}, "run_times": ["the ground state of a slab in VASP, in PBEsol and then r²SCAN and then HSE06, with its answer to a field (104 atoms): 1,909 s on 16 vCPUs (Intel Xeon).", "a core hole of a slab in VASP, in PBEsol and then r²SCAN and then HSE06, 4 runs (104 atoms): 834 to 1,155 s each on 16 vCPUs (AMD EPYC, Intel Xeon)."]}